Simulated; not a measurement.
{"material": "HfGe₂ on AlGaAs₂(110)", "family": "semiconductors under one contact", "design": {"semiconductor": "AlGaAs2", "face": "(110)", "contact": "HfGe2"}, "name": "HfGe₂ on AlGaAs₂(110)", "semiconductor": "AlGaAs2", "semiconductor_face": "(110)", "contact": "HfGe2", "contact_structure": "C49", "contact_space_group": "Cmcm", "spin": "none, so any magnetic order is left out", "terminating_element": null, "segregated_element": null, "method": "Periodic cells of alternating semiconductor and contact, each with two interfaces and its own orientation of the contact, which takes the strain. The learned potential PET-MAD chose each cell's endings and arrangement. Our DFT code then relaxed all but the semiconductor's middle in r²SCAN (PAW, 480 eV). A barrier joins r²SCAN's Fermi level to the bulk's HSE06 band edges through the electrostatic potential in that middle, with spin–orbit coupling in the valence edge. It and the interface energy are means of the cell's two interfaces. The interface energy is against the bulk semiconductor and the strained contact, whose strain energy is the learned potential's, at the chemical potentials given, which are in the middle of any range that is left free, and against the pure element for any added atoms. That with no reservoir has each cell at the potentials that favour it least, of those that the two crystals allow with the difference between the two mixed elements held as given. A relaxation has settled once its forces are under 0.12 eV/Å and the next step promises under 0.03 eV, or once they are under 0.35 eV/Å and two steps have gained under 0.03 eV.", "check_against_measurements": {"summary": "The calculated electron barriers were compared with 84 published values, for cleanly laid metals and a few silicides on 16 semiconductors, and their difference between two semiconductors under one contact was 0.42 eV off (root mean square), or 0.38 eV without two partly finished cases. Diamond, SiC, GaN and ZnO were then set aside, as their barriers had been 0.6 to 1.2 eV off in separate checks of changing the contact, and on the other eleven it was 0.30 eV off, against 0.58 eV for predicting none, with barriers that were 0.16 eV too low on average, and nearly 0.4 eV on ZnS, ZnTe and CdTe. The difference between two contacts on one III–V crystal was worse than predicting none, and so was that between two nitrides or other such compounds on Si or Ge. On Ge, counting a later comparison, six of the seven contacts that were calculated under 0.35 eV measure 0.49 to 0.60. The ordered alloys, InAs, GaSb, AlSb, AlP, BP, BAs, BeTe, CdSe, the polar faces of CdS, compound contacts on any of these but Si and Ge, hole barriers, interface energies and the effect of changing the face are unchecked.", "properties": {"electron barrier": {"bar": "missed, with an error in a change of 0.42 eV, against a bar of 0.40 and 1.50 for predicting no change, once two partly finished cases are counted", "least_change_taken_as_resolved": "0.45 eV"}}, "failed": {"a barrier's change between two contacts on one III–V crystal": "an error in a change of 0.22 eV, against a bar of 0.40 and 0.17 for predicting no change", "a barrier's change between two nitrides or other such compounds on Si or Ge": "an error in a change of 0.36 eV, against a bar of 0.40 and 0.26 for predicting no change"}}, "notes": ["arsenic's chemical potential is against its layers as r²SCAN relaxed them, which lie much further apart than in grey arsenic", "every interface is clean and at 0 K; the search lets the outer 3 to 4 Å of each crystal mix, which for a reactive metal can take up most or all of the contact, as that may be only 11 Å thick", "the search is short and can miss the lowest arrangement, and the barriers have no image lowering or band bending", "the k-mesh is shifted to leave out the zone's centre, so states at a band's very edge aren't sampled; a negative barrier means that the Fermi level lies in the band, and its size is rough", "VASP supplied the band edges' small steps from the k-mesh to the true extrema, and the spin–orbit shift", "the two mixed elements' chemical potentials differ as the energies of formation of AlAs and GaAs do, or as nearly as the contact allows", "AlGaAs₂ is an ordered crystal, which stands for the alloy with equal parts", "a parent compound's calculated gap is 0.2 to 0.4 eV too narrow, so this crystal's is probably narrower than the real alloy's"], "electron_barrier_eV": 0.86, "hole_barrier_eV": 0.88, "hse06_band_gap_eV": 1.74, "interface_energy_J_per_m2": 0.74, "interface_energy_with_no_reservoir_J_per_m2": 1.19, "values_are": "means over the cells", "cells_without_a_result": 0, "barrier_standard_error_eV": 0.07, "barrier_standard_error_is": "from the 0.14 eV by which such a contact's cells usually scatter", "chemical_potentials_against_the_elements_eV": {"Al": -0.79, "Ga": -0.45, "As": -0.45, "Hf": -0.72, "Ge": -0.36}, "cells": [{"contact_face": "(010)", "contact_strains_percent": [6.0, 0.8], "area_angstrom2": 91.0, "formula": "Al28As61Ga32Ge59Hf36", "electron_barrier_eV": 0.88, "hole_barrier_eV": 0.86, "interface_energy_J_per_m2": 0.61, "k_mesh": [4, 2, 1], "largest_force_eV_per_angstrom": 0.076, "relaxation_settled": true, "thickest_mixed_layer_angstrom": 0.0, "contact_atoms": 95, "contact_atoms_over_3.6_angstrom_from_the_semiconductors": 70, "structure_from_the_learned_potential": {"lattice_angstrom": [[8.029, 0.0, 0.0], [0.0, 11.333, 0.0], [-4.019, 0.136, 50.156]], "species": ["Hf", "Hf", "Hf", "Hf", "Hf", "Hf", "Ge", "Ge", "Ge", "Ge", "Ge", "Ge", "Ge", "Ge", "Ge", "Ge", "Hf", "Hf", "Hf", "Hf", "Hf", "Hf", "Ge", "Ge", "As", "As", "As", "As", "Ga", "Ga", "Ga", "Ga", "Al", "Al", "As", "As", "Al", "Al", "As", "As", "As", "As", "As", "As", "Ga", "Ga", "Ga", "Ga", "Al", "Al", "Al", "Al", "As", "As", "As", "As", "Ga", "As", "Ga", "As", "Ga", "As", "Ga", "As", "Al", "Al", "Al", "Al", "As", "As", "As", "As", "Ga", "As", "Ga", "As", "Ga", "As", "Ga", "As", "Al", "Al", "Al", "Al", "As", "As", "As", "As", "Ga", "As", "Ga", "As", "Ga", "As", "Ga", "As", "Al", "Al", "Al", "Al", "As", "As", "As", "As", "Ga", "As", "Ga", "As", "Ga", "As", "Ga", "As", "As", "As", "As", "As", "Al", "Al", "Al", "Al", "Ga", "Ga", "Ga", "Ga", "As", "As", "As", "As", "As", "As", "Al", "Al", "As", "As", "Al", "Al", "Ga", "Ga", "Ga", "Ga", "As", "As", "As", "As", "As", "Ge", "Hf", "Hf", "Hf", "Hf", "Hf", "Hf", "Ge", "Ge", "Ge", "Ge", "Ge", "Ge", "Ge", "Ge", "Ge", "Ge", "Hf", "Hf", "Hf", "Hf", "Hf", "Hf", "Ge", "Ge", "Ge", "Ge", "Ge", "Ge", "Ge", "Ge", "Ge", "Ge", "Ge", "Ge", "Hf", "Hf", "Hf", "Hf", "Hf", "Hf", "Ge", "Ge", "Ge", "Ge", "Ge", "Ge", "Ge", "Ge", "Ge", "Ge", "Ge", "Ge", "Hf", "Hf", "Hf", "Hf", "Hf", "Hf", "Ge", "Ge", "Ge", "Ge", "Ge", "Ge", "Ge", "Ge", "Ge", "Ge", "Ge", "Ge"], "cartesian_positions_angstrom": [[2.016, 9.952, -19.334], [6.03, 9.952, -19.334], [2.015, 6.175, -19.302], [6.029, 6.175, -19.302], [2.015, 2.353, -19.243], [6.03, 2.353, -19.243], [4.022, 4.276, -18.642], [0.008, 4.276, -18.642], [0.01, 8.147, -18.585], [4.024, 8.147, -18.584], [4.024, 0.364, -18.44], [0.009, 0.363, -18.44], [4.029, 6.18, -16.91], [0.014, 6.18, -16.91], [4.027, 2.439, -16.872], [8.042, 2.439, -16.872], [6.033, 8.149, -16.568], [2.018, 8.149, -16.568], [2.017, 0.498, -16.395], [6.032, 0.498, -16.395], [2.023, 4.298, -16.146], [6.038, 4.298, -16.146], [8.04, 9.982, -16.059], [4.025, 9.982, -16.059], [6.031, 6.864, -14.179], [2.016, 6.864, -14.179], [2.018, 1.968, -14.121], [6.033, 1.968, -14.121], [0.009, 5.272, -14.098], [4.024, 5.272, -14.098], [0.012, 0.353, -14.042], [4.027, 0.353, -14.042], [2.012, 8.448, -12.218], [6.027, 8.448, -12.218], [8.035, 9.935, -12.23], [4.02, 9.935, -12.23], [2.012, 2.887, -11.84], [6.027, 2.887, -11.84], [8.034, 4.242, -11.88], [4.02, 4.242, -11.88], [2.011, 7.175, -10.09], [6.026, 7.175, -10.09], [2.011, 1.318, -10.006], [6.026, 1.318, -10.006], [0.004, 11.238, -10.074], [4.018, 11.238, -10.074], [4.019, 5.754, -9.986], [8.033, 5.754, -9.986], [2.009, 2.824, -8.033], [6.023, 2.824, -8.033], [2.008, 8.504, -8.028], [6.023, 8.504, -8.028], [4.016, 4.254, -8.036], [8.031, 4.254, -8.036], [4.015, 9.892, -8.026], [8.03, 9.892, -8.026], [8.029, 0.0, -6.022], [6.022, 7.089, -6.022], [8.029, 5.667, -6.022], [6.022, 1.422, -6.022], [4.015, 0.0, -6.022], [2.007, 7.089, -6.022], [4.015, 5.667, -6.022], [2.007, 1.422, -6.022], [6.022, 8.5, -4.015], [6.022, 2.833, -4.015], [2.007, 8.5, -4.015], [2.007, 2.833, -4.015], [8.029, 9.911, -4.015], [8.029, 4.245, -4.015], [4.015, 9.911, -4.015], [4.015, 4.245, -4.015], [8.029, 0.0, -2.007], [6.022, 7.089, -2.007], [8.029, 5.667, -2.007], [6.022, 1.422, -2.007], [4.015, 0.0, -2.007], [2.007, 7.089, -2.007], [4.015, 5.667, -2.007], [2.007, 1.422, -2.007], [6.022, 8.5, 0.0], [6.022, 2.833, 0.0], [2.007, 8.5, 0.0], [2.007, 2.833, 0.0], [8.029, 9.911, 0.0], [8.029, 4.245, 0.0], [4.015, 9.911, 0.0], [4.015, 4.245, 0.0], [8.029, 0.0, 2.007], [6.022, 7.089, 2.007], [8.029, 5.667, 2.007], [6.022, 1.422, 2.007], [4.015, 0.0, 2.007], [2.007, 7.089, 2.007], [4.015, 5.667, 2.007], [2.007, 1.422, 2.007], [6.022, 8.5, 4.015], [6.022, 2.833, 4.015], [2.007, 8.5, 4.015], [2.007, 2.833, 4.015], [8.029, 9.911, 4.015], [8.029, 4.245, 4.015], [4.015, 9.911, 4.015], [4.015, 4.245, 4.015], [8.029, 0.0, 6.022], [6.022, 7.089, 6.022], [8.029, 5.667, 6.022], [6.022, 1.422, 6.022], [4.015, 0.0, 6.022], [2.007, 7.089, 6.022], [4.015, 5.667, 6.022], [2.007, 1.422, 6.022], [8.026, 4.215, 7.998], [4.012, 9.915, 8.033], [8.027, 9.916, 8.039], [4.011, 4.232, 8.037], [6.012, 2.831, 8.031], [2.01, 2.831, 8.031], [6.017, 8.491, 8.034], [2.007, 8.491, 8.034], [4.009, 11.392, 9.997], [8.024, 11.402, 10.001], [-0.003, 5.587, 10.01], [4.012, 5.585, 10.087], [2.005, 7.007, 10.02], [6.018, 7.007, 10.021], [6.012, 1.484, 10.088], [2.008, 1.484, 10.088], [4.009, 9.918, 11.934], [8.024, 9.922, 11.934], [2.0, 8.559, 11.888], [6.017, 8.558, 11.889], [8.023, 4.238, 12.089], [4.009, 4.257, 12.231], [6.011, 2.771, 12.2], [2.007, 2.772, 12.2], [8.025, 5.976, 13.852], [4.011, 5.99, 14.055], [4.014, 10.995, 14.138], [-0.001, 10.987, 14.144], [6.03, 7.544, 14.136], [1.987, 7.544, 14.134], [2.003, 1.254, 14.213], [6.025, 1.254, 14.213], [-0.0, 4.365, 15.747], [4.011, 4.408, 16.113], [2.002, 10.087, 16.207], [6.017, 10.086, 16.209], [1.91, 6.196, 16.488], [6.117, 6.193, 16.489], [1.948, 2.617, 16.586], [6.081, 2.618, 16.587], [4.012, 8.195, 16.872], [-0.002, 8.206, 16.895], [4.012, 0.656, 16.934], [-0.002, 0.633, 16.971], [4.015, 6.159, 18.458], [0.0, 6.22, 18.592], [4.017, 2.602, 18.61], [0.001, 2.619, 18.632], [4.017, 10.059, 18.624], [0.002, 10.063, 18.689], [2.011, 8.159, 19.3], [6.019, 8.159, 19.301], [2.013, 0.63, 19.341], [6.017, 0.63, 19.342], [2.024, 4.415, 19.383], [6.007, 4.415, 19.383], [-0.002, 8.166, 21.439], [4.012, 8.159, 21.428], [-0.002, 0.632, 21.453], [4.012, 0.629, 21.455], [-0.002, 4.399, 21.469], [4.013, 4.4, 21.477], [6.018, 6.294, 21.452], [2.013, 6.294, 21.452], [6.023, 10.058, 21.447], [2.007, 10.058, 21.447], [6.02, 2.511, 21.466], [2.009, 2.511, 21.465], [-0.0, 6.297, 23.59], [4.014, 6.296, 23.604], [-0.0, 10.063, 23.591], [4.014, 10.056, 23.587], [-0.0, 2.51, 23.602], [4.014, 2.509, 23.605], [6.024, 8.175, 24.219], [2.007, 8.175, 24.22], [6.022, 0.62, 24.212], [2.01, 0.62, 24.212], [6.024, 4.402, 24.235], [2.008, 4.402, 24.235], [6.028, 6.285, 25.99], [2.013, 6.285, 25.99], [6.027, 10.072, 25.968], [2.013, 10.072, 25.968], [6.028, 2.507, 25.985], [2.013, 2.507, 25.985], [4.019, 8.178, 26.599], [0.004, 8.178, 26.598], [4.019, 0.629, 26.61], [0.004, 0.629, 26.609], [4.019, 4.387, 26.623], [0.004, 4.388, 26.622], [6.024, 8.183, 28.729], [2.009, 8.183, 28.729], [6.025, 0.626, 28.754], [2.01, 0.626, 28.754], [6.024, 4.391, 28.757], [2.009, 4.391, 28.757], [4.02, 6.3, 28.742], [0.005, 6.3, 28.742], [4.02, 10.066, 28.728], [0.005, 10.066, 28.728], [4.019, 2.492, 28.778], [0.004, 2.492, 28.777]]}, "structure_relaxed_in_r2scan": {"lattice_angstrom": [[8.029, 0.0, 0.0], [0.0, 11.333, 0.0], [-4.018, 0.172, 50.238]], "species": ["Hf", "Hf", "Hf", "Hf", "Hf", "Hf", "Ge", "Ge", "Ge", "Ge", "Ge", "Ge", "Ge", "Ge", "Ge", "Ge", "Hf", "Hf", "Hf", "Hf", "Hf", "Hf", "Ge", "Ge", "As", "As", "As", "As", "Ga", "Ga", "Ga", "Ga", "Al", "Al", "As", "As", "Al", "Al", "As", "As", "As", "As", "As", "As", "Ga", "Ga", "Ga", "Ga", "Al", "Al", "Al", "Al", "As", "As", "As", "As", "Ga", "As", "Ga", "As", "Ga", "As", "Ga", "As", "Al", "Al", "Al", "Al", "As", "As", "As", "As", "Ga", "As", "Ga", "As", "Ga", "As", "Ga", "As", "Al", "Al", "Al", "Al", "As", "As", "As", "As", "Ga", "As", "Ga", "As", "Ga", "As", "Ga", "As", "Al", "Al", "Al", "Al", "As", "As", "As", "As", "Ga", "As", "Ga", "As", "Ga", "As", "Ga", "As", "As", "As", "As", "As", "Al", "Al", "Al", "Al", "Ga", "Ga", "Ga", "Ga", "As", "As", "As", "As", "As", "As", "Al", "Al", "As", "As", "Al", "Al", "Ga", "Ga", "Ga", "Ga", "As", "As", "As", "As", "As", "Ge", "Hf", "Hf", "Hf", "Hf", "Hf", "Hf", "Ge", "Ge", "Ge", "Ge", "Ge", "Ge", "Ge", "Ge", "Ge", "Ge", "Hf", "Hf", "Hf", "Hf", "Hf", "Hf", "Ge", "Ge", "Ge", "Ge", "Ge", "Ge", "Ge", "Ge", "Ge", "Ge", "Ge", "Ge", "Hf", "Hf", "Hf", "Hf", "Hf", "Hf", "Ge", "Ge", "Ge", "Ge", "Ge", "Ge", "Ge", "Ge", "Ge", "Ge", "Ge", "Ge", "Hf", "Hf", "Hf", "Hf", "Hf", "Hf", "Ge", "Ge", "Ge", "Ge", "Ge", "Ge", "Ge", "Ge", "Ge", "Ge", "Ge", "Ge"], "cartesian_positions_angstrom": [[2.015, 9.892, -19.372], [6.027, 9.892, -19.372], [2.013, 6.115, -19.345], [6.027, 6.115, -19.345], [2.013, 2.354, -19.27], [6.027, 2.354, -19.27], [4.02, 4.255, -18.701], [0.005, 4.254, -18.702], [0.006, 8.114, -18.587], [4.021, 8.111, -18.588], [4.021, 0.305, -18.454], [0.006, 0.304, -18.454], [4.021, 6.151, -16.914], [0.007, 6.152, -16.916], [4.021, 2.435, -16.88], [8.036, 2.435, -16.88], [6.028, 8.118, -16.54], [2.014, 8.118, -16.54], [2.013, 0.491, -16.397], [6.029, 0.491, -16.397], [2.015, 4.292, -16.1], [6.029, 4.292, -16.1], [8.036, 9.966, -16.082], [4.021, 9.968, -16.085], [6.027, 6.858, -14.143], [2.013, 6.858, -14.143], [2.014, 2.025, -14.132], [6.028, 2.025, -14.132], [0.006, 5.281, -14.05], [4.021, 5.281, -14.049], [0.006, 0.397, -14.092], [4.021, 0.397, -14.092], [2.011, 8.504, -12.229], [6.025, 8.504, -12.229], [8.033, 9.998, -12.242], [4.018, 9.998, -12.242], [2.01, 2.88, -11.835], [6.025, 2.88, -11.835], [8.032, 4.24, -11.842], [4.018, 4.24, -11.841], [2.009, 7.196, -10.095], [6.024, 7.196, -10.095], [2.01, 1.32, -9.991], [6.024, 1.32, -9.991], [0.002, 11.244, -10.076], [4.017, 11.244, -10.076], [4.017, 5.774, -9.986], [8.031, 5.774, -9.986], [2.009, 2.832, -8.034], [6.023, 2.832, -8.034], [2.008, 8.509, -8.03], [6.023, 8.509, -8.03], [4.016, 4.269, -8.03], [8.031, 4.269, -8.03], [4.016, 9.9, -8.021], [8.03, 9.9, -8.021], [8.029, 0.0, -6.022], [6.022, 7.089, -6.022], [8.029, 5.667, -6.022], [6.022, 1.422, -6.022], [4.015, 0.0, -6.022], [2.007, 7.089, -6.022], [4.015, 5.667, -6.022], [2.007, 1.422, -6.022], [6.022, 8.5, -4.015], [6.022, 2.833, -4.015], [2.007, 8.5, -4.015], [2.007, 2.833, -4.015], [8.029, 9.911, -4.015], [8.029, 4.245, -4.015], [4.015, 9.911, -4.015], [4.015, 4.245, -4.015], [8.029, 0.0, -2.007], [6.022, 7.089, -2.007], [8.029, 5.667, -2.007], [6.022, 1.422, -2.007], [4.015, 0.0, -2.007], [2.007, 7.089, -2.007], [4.015, 5.667, -2.007], [2.007, 1.422, -2.007], [6.022, 8.5, 0.0], [6.022, 2.833, 0.0], [2.007, 8.5, 0.0], [2.007, 2.833, 0.0], [8.029, 9.911, 0.0], [8.029, 4.245, 0.0], [4.015, 9.911, 0.0], [4.015, 4.245, 0.0], [8.029, 0.0, 2.007], [6.022, 7.089, 2.007], [8.029, 5.667, 2.007], [6.022, 1.422, 2.007], [4.015, 0.0, 2.007], [2.007, 7.089, 2.007], [4.015, 5.667, 2.007], [2.007, 1.422, 2.007], [6.022, 8.5, 4.015], [6.022, 2.833, 4.015], [2.007, 8.5, 4.015], [2.007, 2.833, 4.015], [8.029, 9.911, 4.015], [8.029, 4.245, 4.015], [4.015, 9.911, 4.015], [4.015, 4.245, 4.015], [8.029, 0.0, 6.022], [6.022, 7.089, 6.022], [8.029, 5.667, 6.022], [6.022, 1.422, 6.022], [4.015, 0.0, 6.022], [2.007, 7.089, 6.022], [4.015, 5.667, 6.022], [2.007, 1.422, 6.022], [8.028, 4.224, 7.998], [4.014, 9.931, 8.027], [8.028, 9.931, 8.03], [4.013, 4.24, 8.029], [6.014, 2.839, 8.03], [2.012, 2.839, 8.03], [6.019, 8.499, 8.033], [2.008, 8.5, 8.033], [4.013, 11.416, 9.99], [8.028, 11.423, 9.993], [-0.002, 5.595, 10.014], [4.013, 5.59, 10.084], [2.007, 7.005, 10.001], [6.02, 7.005, 10.001], [6.016, 1.508, 10.086], [2.01, 1.509, 10.086], [4.013, 9.914, 11.878], [8.028, 9.923, 11.882], [2.004, 8.555, 11.865], [6.022, 8.555, 11.865], [8.028, 4.294, 12.122], [4.013, 4.32, 12.241], [6.009, 2.818, 12.208], [2.016, 2.818, 12.208], [8.028, 6.044, 13.89], [4.014, 6.045, 14.1], [4.015, 10.981, 14.081], [0.0, 11.0, 14.085], [6.031, 7.622, 14.138], [1.995, 7.622, 14.138], [2.019, 1.233, 14.164], [6.011, 1.233, 14.164], [0.0, 4.351, 15.777], [4.014, 4.39, 16.148], [2.015, 10.067, 16.136], [6.012, 10.066, 16.136], [1.928, 6.176, 16.458], [6.102, 6.176, 16.457], [1.951, 2.584, 16.537], [6.079, 2.584, 16.538], [4.014, 8.203, 16.881], [-0.001, 8.188, 16.904], [4.015, 0.604, 16.94], [-0.0, 0.601, 16.972], [4.015, 6.151, 18.46], [0.0, 6.176, 18.571], [4.016, 2.568, 18.598], [0.001, 2.637, 18.566], [4.016, 10.045, 18.714], [0.002, 10.056, 18.731], [1.98, 8.165, 19.304], [6.052, 8.165, 19.304], [2.007, 0.595, 19.348], [6.025, 0.595, 19.348], [2.034, 4.388, 19.372], [5.998, 4.388, 19.372], [0.002, 8.17, 21.452], [4.016, 8.15, 21.429], [0.002, 0.636, 21.454], [4.017, 0.625, 21.456], [0.002, 4.395, 21.447], [4.016, 4.391, 21.468], [6.015, 6.287, 21.438], [2.017, 6.287, 21.438], [6.028, 10.05, 21.448], [2.004, 10.05, 21.448], [6.026, 2.485, 21.46], [2.007, 2.485, 21.46], [0.002, 6.286, 23.588], [4.017, 6.289, 23.59], [0.002, 10.062, 23.595], [4.017, 10.058, 23.587], [0.002, 2.5, 23.594], [4.017, 2.501, 23.598], [6.024, 8.169, 24.219], [2.01, 8.169, 24.219], [6.023, 0.619, 24.211], [2.01, 0.619, 24.211], [6.025, 4.394, 24.227], [2.009, 4.394, 24.227], [6.024, 6.28, 26.027], [2.009, 6.28, 26.027], [6.023, 10.067, 26.009], [2.01, 10.067, 26.009], [6.024, 2.505, 26.022], [2.009, 2.505, 26.022], [4.017, 8.169, 26.638], [0.003, 8.169, 26.634], [4.018, 0.629, 26.662], [0.003, 0.628, 26.66], [4.017, 4.392, 26.66], [0.003, 4.389, 26.662], [6.023, 8.161, 28.77], [2.014, 8.161, 28.77], [6.026, 0.631, 28.82], [2.011, 0.631, 28.82], [6.026, 4.391, 28.808], [2.009, 4.391, 28.808], [4.018, 6.304, 28.785], [0.003, 6.307, 28.784], [4.018, 10.06, 28.779], [0.004, 10.057, 28.776], [4.018, 2.494, 28.826], [0.003, 2.494, 28.827]]}}, {"contact_face": "(021)", "contact_strains_percent": [-0.3, -4.4], "area_angstrom2": 91.0, "formula": "Al25As57Ga29Ge48Hf30", "electron_barrier_eV": 0.89, "hole_barrier_eV": 0.85, "interface_energy_J_per_m2": 0.75, "k_mesh": [4, 4, 1], "largest_force_eV_per_angstrom": 0.117, "relaxation_settled": true, "thickest_mixed_layer_angstrom": 0.5, "contact_atoms": 78, "contact_atoms_over_3.6_angstrom_from_the_semiconductors": 51, "structure_from_the_learned_potential": {"lattice_angstrom": [[8.029, 5.667, 0.0], [-8.029, 5.667, 0.0], [-5.549, -1.64, 43.026]], "species": ["Ge", "Ge", "Ge", "Ge", "Ge", "Ge", "Ge", "Ge", "Ge", "Ge", "Ge", "Ge", "Hf", "Hf", "Hf", "Hf", "Hf", "Hf", "As", "Al", "As", "As", "As", "As", "As", "As", "As", "Ga", "Ga", "Ga", "Ga", "Al", "Al", "Al", "Al", "As", "As", "As", "As", "Ga", "As", "Ga", "As", "Ga", "As", "Ga", "As", "Al", "Al", "Al", "Al", "As", "As", "As", "As", "Ga", "As", "Ga", "As", "Ga", "As", "Ga", "As", "Al", "Al", "Al", "Al", "As", "As", "As", "As", "Ga", "As", "Ga", "As", "Ga", "As", "Ga", "As", "Al", "Al", "Al", "Al", "As", "As", "As", "As", "Ga", "As", "Ga", "As", "Ga", "As", "Ga", "As", "As", "As", "As", "As", "Al", "Al", "Al", "Al", "Ga", "Ga", "Ga", "Ga", "As", "As", "As", "As", "As", "As", "Al", "As", "As", "Al", "Al", "Al", "Ga", "Ga", "Ga", "As", "Ga", "As", "As", "As", "As", "Ge", "Ga", "Hf", "Hf", "Hf", "Hf", "Hf", "Hf", "Ge", "Ge", "Ge", "Ge", "Ge", "Ge", "Ge", "Ge", "Ge", "Ge", "Ge", "Hf", "Hf", "Hf", "Hf", "Hf", "Hf", "Ge", "Ge", "Ge", "Ge", "Ge", "Ge", "Ge", "Ge", "Ge", "Ge", "Ge", "Ge", "Hf", "Hf", "Hf", "Hf", "Hf", "Hf", "Ge", "Ge", "Ge", "Ge", "Ge", "Ge", "Ge", "Ge", "Ge", "Ge", "Ge", "Ge", "Hf", "Hf", "Hf", "Hf", "Hf", "Hf"], "cartesian_positions_angstrom": [[-5.22, 7.665, -15.516], [2.825, 5.83, -15.494], [2.785, 9.603, -15.438], [6.14, 5.93, -15.189], [-2.012, 7.628, -15.081], [-2.013, 3.883, -15.052], [0.429, 3.968, -14.325], [0.271, 7.62, -14.046], [-7.745, 5.888, -13.94], [3.664, 7.661, -13.824], [3.634, 3.878, -13.751], [-4.379, 5.839, -13.591], [-1.635, 9.671, -13.403], [-1.648, 5.714, -13.16], [-1.735, 2.094, -12.956], [1.755, 2.121, -12.871], [1.817, 5.818, -12.855], [1.792, 9.447, -12.789], [4.598, 5.613, -12.209], [-3.379, 7.782, -12.133], [-3.612, 4.057, -11.908], [0.021, 3.945, -11.756], [-0.324, 9.461, -11.234], [1.96, 7.307, -10.346], [-5.948, 7.014, -10.213], [-1.919, 1.624, -10.11], [-2.182, 6.972, -10.067], [0.003, 5.791, -9.987], [-4.065, 5.447, -9.847], [-0.028, 11.405, -9.886], [4.032, 5.971, -9.832], [2.037, 2.772, -8.131], [-2.011, 8.509, -8.063], [1.93, 8.445, -8.071], [-1.945, 2.869, -8.019], [4.006, 4.259, -8.083], [0.063, 4.276, -8.05], [-0.009, 9.92, -7.945], [-4.053, 4.095, -7.897], [-4.015, 5.667, -6.022], [2.007, 7.089, -6.022], [8.029, 5.667, -6.022], [-2.007, 7.089, -6.022], [0.0, 5.667, -6.022], [-2.007, 1.422, -6.022], [4.015, 5.667, -6.022], [2.007, 1.422, -6.022], [2.007, 8.5, -4.015], [-2.007, 8.5, -4.015], [-2.007, 2.833, -4.015], [2.007, 2.833, -4.015], [-4.015, 4.245, -4.015], [0.0, 9.911, -4.015], [0.0, 4.245, -4.015], [4.015, 4.245, -4.015], [-4.015, 5.667, -2.007], [2.007, 7.089, -2.007], [8.029, 5.667, -2.007], [-2.007, 7.089, -2.007], [0.0, 5.667, -2.007], [-2.007, 1.422, -2.007], [4.015, 5.667, -2.007], [2.007, 1.422, -2.007], [2.007, 8.5, 0.0], [-2.007, 8.5, 0.0], [-2.007, 2.833, 0.0], [2.007, 2.833, 0.0], [-4.015, 4.245, 0.0], [0.0, 9.911, 0.0], [0.0, 4.245, 0.0], [4.015, 4.245, 0.0], [-4.015, 5.667, 2.007], [2.007, 7.089, 2.007], [8.029, 5.667, 2.007], [-2.007, 7.089, 2.007], [0.0, 5.667, 2.007], [-2.007, 1.422, 2.007], [4.015, 5.667, 2.007], [2.007, 1.422, 2.007], [2.007, 8.5, 4.015], [-2.007, 8.5, 4.015], [-2.007, 2.833, 4.015], [2.007, 2.833, 4.015], [-4.015, 4.245, 4.015], [0.0, 9.911, 4.015], [0.0, 4.245, 4.015], [4.015, 4.245, 4.015], [-4.015, 5.667, 6.022], [2.007, 7.089, 6.022], [8.029, 5.667, 6.022], [-2.007, 7.089, 6.022], [0.0, 5.667, 6.022], [-2.007, 1.422, 6.022], [4.015, 5.667, 6.022], [2.007, 1.422, 6.022], [-0.001, 4.23, 8.012], [-0.012, 9.897, 8.02], [4.012, 4.238, 8.017], [-4.016, 4.234, 8.033], [2.008, 2.828, 8.028], [2.001, 8.493, 8.04], [-2.018, 8.489, 8.04], [-2.008, 2.821, 8.045], [-0.013, 5.66, 9.996], [-0.007, 11.317, 10.01], [4.016, 5.673, 10.005], [-4.016, 5.658, 10.028], [-6.034, 7.07, 10.039], [2.004, 7.086, 10.064], [-2.0, 7.085, 10.076], [6.012, 7.091, 10.082], [4.024, 4.224, 11.97], [-0.092, 4.226, 11.987], [1.979, 2.907, 11.968], [0.068, 9.933, 12.052], [-4.046, 4.276, 12.089], [-1.984, 8.556, 12.054], [2.032, 8.414, 12.138], [-2.076, 2.782, 12.143], [-4.03, 6.054, 13.847], [-7.988, 5.925, 13.912], [0.023, 5.651, 13.968], [2.116, 6.876, 14.139], [4.088, 5.232, 14.205], [2.003, 1.844, 14.202], [5.928, 7.034, 14.21], [-1.971, 7.382, 14.264], [0.054, 9.587, 15.371], [-4.125, 4.056, 15.366], [-0.528, 4.11, 15.816], [2.248, 4.154, 16.257], [-5.867, 5.932, 16.465], [2.15, 8.108, 16.534], [-2.435, 5.996, 16.53], [-2.454, 9.778, 16.595], [-2.454, 2.371, 16.688], [0.255, 2.223, 17.246], [0.246, 6.101, 17.293], [-4.333, 7.908, 17.478], [3.686, 6.086, 17.499], [0.308, 9.905, 17.69], [-4.056, 4.223, 17.877], [-2.014, 7.873, 18.482], [5.997, 6.072, 18.507], [1.025, 4.166, 18.834], [1.115, 7.896, 19.068], [-6.878, 6.143, 19.079], [3.821, 4.166, 19.649], [-4.188, 6.145, 19.734], [3.824, 7.897, 19.734], [-0.8, 9.83, 20.12], [-0.738, 6.064, 20.096], [-0.736, 2.277, 20.071], [1.968, 9.853, 20.734], [1.972, 5.996, 20.724], [1.975, 2.361, 20.735], [-2.661, 4.174, 20.834], [5.217, 6.039, 21.111], [-2.797, 7.984, 21.12], [-0.486, 4.171, 22.044], [7.565, 6.072, 22.038], [-0.441, 7.943, 22.042], [2.822, 4.18, 22.407], [-5.227, 6.074, 22.383], [2.797, 7.943, 22.383], [5.487, 4.177, 23.16], [-2.546, 6.044, 23.104], [-2.549, 2.314, 23.097], [0.93, 9.852, 23.419], [0.945, 6.059, 23.417], [0.94, 2.282, 23.395], [-4.4, 4.184, 24.102], [3.638, 6.08, 24.128], [-4.404, 7.933, 24.14], [-1.162, 4.173, 24.54], [6.854, 6.078, 24.545], [-1.166, 7.947, 24.528], [1.247, 4.156, 25.361], [-6.842, 6.083, 25.416], [1.205, 7.96, 25.421], [4.45, 4.167, 25.845], [-3.566, 6.07, 25.832], [4.469, 7.947, 25.822], [-0.89, 9.809, 26.539], [-0.881, 6.084, 26.492], [-0.87, 2.3, 26.533], [-5.436, 4.21, 26.778], [2.589, 6.049, 26.798], [2.601, 2.279, 26.838]]}, "structure_relaxed_in_r2scan": {"lattice_angstrom": [[8.029, 5.667, 0.0], [-8.029, 5.667, 0.0], [-5.596, -1.618, 43.039]], "species": ["Ge", "Ge", "Ge", "Ge", "Ge", "Ge", "Ge", "Ge", "Ge", "Ge", "Ge", "Ge", "Hf", "Hf", "Hf", "Hf", "Hf", "Hf", "As", "Al", "As", "As", "As", "As", "As", "As", "As", "Ga", "Ga", "Ga", "Ga", "Al", "Al", "Al", "Al", "As", "As", "As", "As", "Ga", "As", "Ga", "As", "Ga", "As", "Ga", "As", "Al", "Al", "Al", "Al", "As", "As", "As", "As", "Ga", "As", "Ga", "As", "Ga", "As", "Ga", "As", "Al", "Al", "Al", "Al", "As", "As", "As", "As", "Ga", "As", "Ga", "As", "Ga", "As", "Ga", "As", "Al", "Al", "Al", "Al", "As", "As", "As", "As", "Ga", "As", "Ga", "As", "Ga", "As", "Ga", "As", "As", "As", "As", "As", "Al", "Al", "Al", "Al", "Ga", "Ga", "Ga", "Ga", "As", "As", "As", "As", "As", "As", "Al", "As", "As", "Al", "Al", "Al", "Ga", "Ga", "Ga", "As", "Ga", "As", "As", "As", "As", "Ge", "Ga", "Hf", "Hf", "Hf", "Hf", "Hf", "Hf", "Ge", "Ge", "Ge", "Ge", "Ge", "Ge", "Ge", "Ge", "Ge", "Ge", "Ge", "Hf", "Hf", "Hf", "Hf", "Hf", "Hf", "Ge", "Ge", "Ge", "Ge", "Ge", "Ge", "Ge", "Ge", "Ge", "Ge", "Ge", "Ge", "Hf", "Hf", "Hf", "Hf", "Hf", "Hf", "Ge", "Ge", "Ge", "Ge", "Ge", "Ge", "Ge", "Ge", "Ge", "Ge", "Ge", "Ge", "Hf", "Hf", "Hf", "Hf", "Hf", "Hf"], "cartesian_positions_angstrom": [[-5.234, 7.658, -15.507], [2.837, 5.821, -15.506], [2.807, 9.589, -15.472], [6.108, 5.898, -15.16], [-2.027, 7.644, -15.054], [-2.007, 3.884, -15.076], [0.428, 3.922, -14.371], [0.252, 7.6, -14.075], [-7.744, 5.872, -14.016], [3.666, 7.657, -13.819], [3.644, 3.835, -13.784], [-4.393, 5.848, -13.594], [-1.636, 9.676, -13.339], [-1.655, 5.686, -13.182], [-1.719, 2.124, -12.966], [1.721, 2.134, -12.862], [1.811, 5.768, -12.91], [1.785, 9.436, -12.856], [4.562, 5.63, -12.252], [-3.378, 7.763, -12.106], [-3.642, 4.053, -11.911], [0.021, 4.003, -11.716], [-0.253, 9.423, -11.203], [1.946, 7.263, -10.323], [-5.914, 7.066, -10.21], [-1.93, 1.646, -10.128], [-2.17, 6.988, -10.013], [-0.01, 5.758, -9.947], [-4.052, 5.453, -9.858], [-0.026, 11.43, -9.936], [4.013, 5.961, -9.831], [2.039, 2.782, -8.12], [-2.013, 8.517, -8.056], [1.92, 8.442, -8.082], [-1.958, 2.867, -8.024], [4.01, 4.255, -8.059], [0.052, 4.265, -7.997], [-0.013, 9.927, -7.961], [-4.067, 4.097, -7.897], [-4.015, 5.667, -6.022], [2.007, 7.089, -6.022], [8.029, 5.667, -6.022], [-2.007, 7.089, -6.022], [0.0, 5.667, -6.022], [-2.007, 1.422, -6.022], [4.015, 5.667, -6.022], [2.007, 1.422, -6.022], [2.007, 8.5, -4.015], [-2.007, 8.5, -4.015], [-2.007, 2.833, -4.015], [2.007, 2.833, -4.015], [-4.015, 4.245, -4.015], [0.0, 9.911, -4.015], [0.0, 4.245, -4.015], [4.015, 4.245, -4.015], [-4.015, 5.667, -2.007], [2.007, 7.089, -2.007], [8.029, 5.667, -2.007], [-2.007, 7.089, -2.007], [0.0, 5.667, -2.007], [-2.007, 1.422, -2.007], [4.015, 5.667, -2.007], [2.007, 1.422, -2.007], [2.007, 8.5, 0.0], [-2.007, 8.5, 0.0], [-2.007, 2.833, 0.0], [2.007, 2.833, 0.0], [-4.015, 4.245, 0.0], [0.0, 9.911, 0.0], [0.0, 4.245, 0.0], [4.015, 4.245, 0.0], [-4.015, 5.667, 2.007], [2.007, 7.089, 2.007], [8.029, 5.667, 2.007], [-2.007, 7.089, 2.007], [0.0, 5.667, 2.007], [-2.007, 1.422, 2.007], [4.015, 5.667, 2.007], [2.007, 1.422, 2.007], [2.007, 8.5, 4.015], [-2.007, 8.5, 4.015], [-2.007, 2.833, 4.015], [2.007, 2.833, 4.015], [-4.015, 4.245, 4.015], [0.0, 9.911, 4.015], [0.0, 4.245, 4.015], [4.015, 4.245, 4.015], [-4.015, 5.667, 6.022], [2.007, 7.089, 6.022], [8.029, 5.667, 6.022], [-2.007, 7.089, 6.022], [0.0, 5.667, 6.022], [-2.007, 1.422, 6.022], [4.015, 5.667, 6.022], [2.007, 1.422, 6.022], [0.01, 4.237, 8.004], [0.0, 9.902, 8.014], [4.021, 4.246, 8.015], [-4.005, 4.24, 8.024], [2.018, 2.832, 8.027], [2.013, 8.492, 8.046], [-2.009, 8.492, 8.041], [-1.997, 2.824, 8.044], [0.008, 5.66, 9.994], [0.011, 11.316, 10.014], [4.034, 5.668, 10.014], [-4.0, 5.663, 10.022], [-6.017, 7.07, 10.028], [2.022, 7.083, 10.062], [-1.98, 7.083, 10.062], [6.029, 7.088, 10.065], [4.061, 4.226, 11.972], [-0.048, 4.215, 11.96], [2.022, 2.897, 11.967], [0.092, 9.944, 12.051], [-4.025, 4.292, 12.074], [-1.955, 8.544, 12.048], [2.056, 8.417, 12.145], [-2.051, 2.797, 12.121], [-4.013, 6.034, 13.867], [-7.933, 5.935, 13.955], [0.055, 5.623, 13.953], [2.155, 6.848, 14.124], [4.154, 5.235, 14.236], [2.047, 1.868, 14.204], [5.976, 7.059, 14.166], [-1.93, 7.334, 14.234], [0.019, 9.544, 15.318], [-4.13, 4.042, 15.35], [-0.536, 4.128, 15.831], [2.248, 4.14, 16.281], [-5.847, 5.936, 16.478], [2.153, 8.1, 16.512], [-2.421, 6.012, 16.536], [-2.415, 9.79, 16.637], [-2.45, 2.366, 16.659], [0.257, 2.227, 17.278], [0.258, 6.106, 17.326], [-4.33, 7.92, 17.511], [3.681, 6.094, 17.524], [0.324, 9.895, 17.638], [-4.029, 4.23, 17.853], [-2.041, 7.867, 18.532], [5.95, 6.098, 18.553], [1.036, 4.165, 18.854], [1.113, 7.922, 19.052], [-6.884, 6.12, 19.067], [3.815, 4.173, 19.665], [-4.198, 6.158, 19.752], [3.82, 7.894, 19.748], [-0.78, 9.845, 20.069], [-0.723, 6.064, 20.088], [-0.733, 2.274, 20.062], [1.975, 9.852, 20.731], [1.956, 6.03, 20.731], [1.955, 2.334, 20.739], [-2.669, 4.182, 20.872], [5.195, 6.036, 21.156], [-2.823, 7.998, 21.159], [-0.497, 4.162, 22.043], [7.571, 6.065, 22.02], [-0.45, 7.957, 22.012], [2.771, 4.18, 22.39], [-5.249, 6.067, 22.398], [2.78, 7.954, 22.393], [5.456, 4.189, 23.178], [-2.567, 6.05, 23.122], [-2.564, 2.306, 23.113], [0.911, 9.853, 23.407], [0.917, 6.054, 23.411], [0.916, 2.286, 23.424], [-4.417, 4.184, 24.127], [3.613, 6.088, 24.135], [-4.422, 7.946, 24.149], [-1.18, 4.173, 24.558], [6.834, 6.084, 24.554], [-1.192, 7.958, 24.536], [1.223, 4.165, 25.374], [-6.861, 6.071, 25.427], [1.181, 7.965, 25.387], [4.411, 4.163, 25.838], [-3.606, 6.072, 25.833], [4.439, 7.959, 25.825], [-0.927, 9.838, 26.561], [-0.918, 6.084, 26.51], [-0.895, 2.293, 26.556], [-5.47, 4.186, 26.789], [2.542, 6.057, 26.764], [2.572, 2.288, 26.859]]}}, {"contact_face": "(010)", "contact_strains_percent": [6.4, 0.4], "area_angstrom2": 91.0, "formula": "Al28As60Ga32Ge60Hf36", "electron_barrier_eV": 0.76, "hole_barrier_eV": 0.98, "interface_energy_J_per_m2": 0.76, "k_mesh": [6, 2, 1], "largest_force_eV_per_angstrom": 0.036, "relaxation_settled": true, "thickest_mixed_layer_angstrom": 0.0, "contact_atoms": 96, "contact_atoms_over_3.6_angstrom_from_the_semiconductors": 72, "structure_from_the_learned_potential": {"lattice_angstrom": [[0.0, 5.667, 0.0], [-16.059, 0.0, 0.0], [4.004, 1.431, 50.114]], "species": ["Hf", "Hf", "Hf", "Hf", "Hf", "Hf", "Ge", "Ge", "Ge", "Ge", "Ge", "Ge", "Ge", "Ge", "Ge", "Ge", "Ge", "Hf", "Hf", "Hf", "Hf", "Hf", "Ge", "Hf", "Ga", "As", "As", "As", "As", "Ga", "Ga", "Ga", "Al", "Al", "As", "As", "Al", "Al", "As", "As", "As", "As", "As", "As", "Ga", "Ga", "Ga", "Ga", "Al", "Al", "Al", "Al", "As", "As", "As", "As", "Ga", "As", "Ga", "As", "Ga", "As", "Ga", "As", "Al", "Al", "Al", "Al", "As", "As", "As", "As", "Ga", "As", "Ga", "As", "Ga", "As", "Ga", "As", "Al", "Al", "Al", "Al", "As", "As", "As", "As", "Ga", "As", "Ga", "As", "Ga", "As", "Ga", "As", "Al", "Al", "Al", "Al", "As", "As", "As", "As", "Ga", "As", "Ga", "As", "Ga", "As", "Ga", "As", "As", "As", "As", "As", "Al", "Al", "Al", "Al", "Ga", "Ga", "Ga", "Ga", "As", "As", "As", "As", "As", "As", "Al", "Al", "As", "As", "Al", "Al", "Ga", "Ga", "Ga", "As", "As", "As", "As", "Ga", "Hf", "Ge", "Hf", "Hf", "Hf", "Hf", "Hf", "Ge", "Ge", "Ge", "Ge", "Ge", "Ge", "Ge", "Ge", "Ge", "Ge", "Ge", "Hf", "Hf", "Hf", "Hf", "Hf", "Hf", "Ge", "Ge", "Ge", "Ge", "Ge", "Ge", "Ge", "Ge", "Ge", "Ge", "Ge", "Ge", "Hf", "Hf", "Hf", "Hf", "Hf", "Hf", "Ge", "Ge", "Ge", "Ge", "Ge", "Ge", "Ge", "Ge", "Ge", "Ge", "Ge", "Ge", "Hf", "Hf", "Hf", "Hf", "Hf", "Hf", "Ge", "Ge", "Ge", "Ge", "Ge", "Ge", "Ge", "Ge", "Ge", "Ge", "Ge", "Ge"], "cartesian_positions_angstrom": [[-2.726, 1.732, -19.309], [-10.81, 4.628, -19.33], [-8.067, 1.685, -19.329], [-13.4, 1.748, -19.284], [-0.113, 4.619, -19.275], [-5.463, 4.683, -19.306], [-13.501, 4.495, -18.628], [-16.08, 1.819, -18.599], [-8.196, 4.452, -18.512], [-5.365, 1.892, -18.556], [-10.659, 1.91, -18.425], [-2.863, 4.544, -18.455], [-12.077, 5.894, -17.063], [-6.766, 0.327, -16.999], [-1.366, 0.368, -16.911], [-14.79, 3.202, -16.579], [-9.392, 3.115, -16.12], [-6.72, 3.135, -16.49], [-1.417, 3.156, -16.433], [-14.722, 0.348, -16.452], [-9.474, 0.243, -16.397], [-4.028, 0.856, -16.343], [-4.067, 3.729, -16.165], [-12.106, 3.003, -16.228], [-12.12, 5.141, -14.28], [-10.444, 1.549, -14.203], [-13.696, 1.494, -14.212], [-6.05, 1.625, -14.183], [-2.0, 1.644, -14.14], [-0.154, 5.598, -14.184], [-7.874, 5.544, -14.183], [-4.004, 5.635, -13.879], [-14.03, 2.785, -12.097], [-10.048, 2.799, -12.072], [-8.036, 4.233, -12.082], [-16.032, 4.247, -12.107], [-6.008, 2.855, -12.047], [-2.012, 2.881, -12.024], [-12.039, 4.198, -12.001], [-4.018, 4.286, -11.917], [-10.027, 1.396, -10.063], [-14.058, 1.405, -10.068], [-6.037, 1.429, -10.047], [-1.982, 1.428, -10.044], [-16.043, 5.637, -10.059], [-8.031, 5.638, -10.048], [-12.048, 5.651, -10.034], [-4.012, 5.729, -9.941], [-14.05, 2.819, -8.043], [-10.038, 2.818, -8.042], [-6.034, 2.833, -8.026], [-1.991, 2.832, -8.025], [-16.051, 4.24, -8.037], [-8.035, 4.237, -8.032], [-12.044, 4.233, -8.026], [-4.013, 4.23, -8.011], [-12.044, 0.0, -6.022], [-14.051, 1.422, -6.022], [-8.029, 0.0, -6.022], [-10.037, 1.422, -6.022], [-4.015, 0.0, -6.022], [-6.022, 1.422, -6.022], [0.0, 0.0, -6.022], [-2.007, 1.422, -6.022], [-14.051, 2.833, -4.015], [-10.037, 2.833, -4.015], [-6.022, 2.833, -4.015], [-2.007, 2.833, -4.015], [-12.044, 4.245, -4.015], [-8.029, 4.245, -4.015], [-4.015, 4.245, -4.015], [0.0, 4.245, -4.015], [-12.044, 0.0, -2.007], [-14.051, 1.422, -2.007], [-8.029, 0.0, -2.007], [-10.037, 1.422, -2.007], [-4.015, 0.0, -2.007], [-6.022, 1.422, -2.007], [0.0, 0.0, -2.007], [-2.007, 1.422, -2.007], [-14.051, 2.833, 0.0], [-10.037, 2.833, 0.0], [-6.022, 2.833, 0.0], [-2.007, 2.833, 0.0], [-12.044, 4.245, 0.0], [-8.029, 4.245, 0.0], [-4.015, 4.245, 0.0], [0.0, 4.245, 0.0], [-12.044, 0.0, 2.007], [-14.051, 1.422, 2.007], [-8.029, 0.0, 2.007], [-10.037, 1.422, 2.007], [-4.015, 0.0, 2.007], [-6.022, 1.422, 2.007], [0.0, 0.0, 2.007], [-2.007, 1.422, 2.007], [-14.051, 2.833, 4.015], [-10.037, 2.833, 4.015], [-6.022, 2.833, 4.015], [-2.007, 2.833, 4.015], [-12.044, 4.245, 4.015], [-8.029, 4.245, 4.015], [-4.015, 4.245, 4.015], [0.0, 4.245, 4.015], [-12.044, 0.0, 6.022], [-14.051, 1.422, 6.022], [-8.029, 0.0, 6.022], [-10.037, 1.422, 6.022], [-4.015, 0.0, 6.022], [-6.022, 1.422, 6.022], [0.0, 0.0, 6.022], [-2.007, 1.422, 6.022], [-12.046, 4.231, 8.013], [-4.019, 4.233, 8.028], [-8.026, 4.24, 8.036], [-0.009, 4.237, 8.033], [-10.025, 2.833, 8.024], [-14.066, 2.834, 8.025], [-6.026, 2.82, 8.042], [-2.013, 2.82, 8.041], [-12.049, 5.728, 9.944], [-4.026, 5.652, 10.035], [-8.02, 5.638, 10.057], [-0.009, 5.64, 10.047], [-10.019, 1.428, 10.041], [-14.073, 1.431, 10.047], [-6.035, 1.406, 10.068], [-2.005, 1.395, 10.061], [-12.057, 4.286, 11.922], [-4.02, 4.195, 12.0], [-10.05, 2.88, 12.017], [-14.047, 2.855, 12.048], [-8.012, 4.243, 12.101], [-0.018, 4.232, 12.079], [-2.028, 2.796, 12.07], [-6.012, 2.78, 12.099], [-12.042, 5.649, 13.877], [-15.916, 5.536, 14.179], [-8.203, 5.58, 14.184], [-10.034, 1.647, 14.134], [-14.095, 1.622, 14.183], [-5.689, 1.484, 14.212], [-2.427, 1.556, 14.203], [-4.099, 5.147, 14.272], [-4.081, 3.0, 16.216], [-12.1, 3.763, 16.138], [-12.066, 0.887, 16.343], [-1.456, 0.237, 16.398], [-6.705, 0.356, 16.455], [-9.45, 3.172, 16.427], [-14.754, 3.146, 16.488], [-1.368, 3.11, 16.122], [-6.762, 3.214, 16.631], [-9.405, 0.388, 16.916], [-14.804, 0.336, 17.001], [-4.059, 5.89, 17.055], [-10.909, 4.556, 18.441], [-2.641, 1.917, 18.417], [-13.403, 1.912, 18.555], [-0.176, 4.461, 18.509], [-8.063, 1.828, 18.61], [-5.482, 4.52, 18.65], [-13.503, 4.701, 19.312], [-8.159, 4.627, 19.277], [-5.381, 1.766, 19.283], [-0.048, 1.697, 19.332], [-2.791, 4.636, 19.332], [-10.767, 1.748, 19.313], [-12.13, 0.365, 21.411], [-9.461, 3.208, 21.391], [-1.417, 0.356, 21.416], [-14.804, 3.198, 21.404], [-6.77, 0.34, 21.386], [-4.092, 3.172, 21.41], [-14.806, 0.353, 21.449], [-12.136, 3.207, 21.413], [-4.087, 0.378, 21.423], [-1.414, 3.192, 21.43], [-9.455, 0.352, 21.416], [-6.777, 3.185, 21.412], [-13.462, 1.785, 23.556], [-10.794, 4.609, 23.557], [-2.757, 1.772, 23.563], [-0.087, 4.602, 23.565], [-8.115, 1.775, 23.533], [-5.442, 4.607, 23.54], [-13.467, 4.608, 24.206], [-10.789, 1.774, 24.194], [-2.764, 4.604, 24.193], [-0.079, 1.773, 24.203], [-8.117, 4.607, 24.188], [-5.441, 1.77, 24.189], [-12.131, 0.364, 25.927], [-9.458, 3.194, 25.918], [-1.428, 0.361, 25.922], [-14.805, 3.196, 25.934], [-6.785, 0.359, 25.914], [-4.103, 3.192, 25.916], [-12.131, 3.194, 26.582], [-9.459, 0.361, 26.572], [-1.425, 3.201, 26.564], [-14.81, 0.36, 26.565], [-6.78, 3.191, 26.548], [-4.11, 0.353, 26.551], [-10.792, 4.599, 28.7], [-8.105, 1.79, 28.688], [-0.093, 4.616, 28.704], [-13.469, 1.763, 28.699], [-5.432, 4.606, 28.681], [-2.765, 1.761, 28.666], [-13.472, 4.631, 28.725], [-10.784, 1.765, 28.726], [-2.761, 4.62, 28.71], [-0.087, 1.786, 28.706], [-8.107, 4.596, 28.702], [-5.435, 1.783, 28.695]]}, "structure_relaxed_in_r2scan": {"lattice_angstrom": [[0.0, 5.667, 0.0], [-16.059, 0.0, 0.0], [4.029, 1.416, 50.181]], "species": ["Hf", "Hf", "Hf", "Hf", "Hf", "Hf", "Ge", "Ge", "Ge", "Ge", "Ge", "Ge", "Ge", "Ge", "Ge", "Ge", "Ge", "Hf", "Hf", "Hf", "Hf", "Hf", "Ge", "Hf", "Ga", "As", "As", "As", "As", "Ga", "Ga", "Ga", "Al", "Al", "As", "As", "Al", "Al", "As", "As", "As", "As", "As", "As", "Ga", "Ga", "Ga", "Ga", "Al", "Al", "Al", "Al", "As", "As", "As", "As", "Ga", "As", "Ga", "As", "Ga", "As", "Ga", "As", "Al", "Al", "Al", "Al", "As", "As", "As", "As", "Ga", "As", "Ga", "As", "Ga", "As", "Ga", "As", "Al", "Al", "Al", "Al", "As", "As", "As", "As", "Ga", "As", "Ga", "As", "Ga", "As", "Ga", "As", "Al", "Al", "Al", "Al", "As", "As", "As", "As", "Ga", "As", "Ga", "As", "Ga", "As", "Ga", "As", "As", "As", "As", "As", "Al", "Al", "Al", "Al", "Ga", "Ga", "Ga", "Ga", "As", "As", "As", "As", "As", "As", "Al", "Al", "As", "As", "Al", "Al", "Ga", "Ga", "Ga", "As", "As", "As", "As", "Ga", "Hf", "Ge", "Hf", "Hf", "Hf", "Hf", "Hf", "Ge", "Ge", "Ge", "Ge", "Ge", "Ge", "Ge", "Ge", "Ge", "Ge", "Ge", "Hf", "Hf", "Hf", "Hf", "Hf", "Hf", "Ge", "Ge", "Ge", "Ge", "Ge", "Ge", "Ge", "Ge", "Ge", "Ge", "Ge", "Ge", "Hf", "Hf", "Hf", "Hf", "Hf", "Hf", "Ge", "Ge", "Ge", "Ge", "Ge", "Ge", "Ge", "Ge", "Ge", "Ge", "Ge", "Ge", "Hf", "Hf", "Hf", "Hf", "Hf", "Hf", "Ge", "Ge", "Ge", "Ge", "Ge", "Ge", "Ge", "Ge", "Ge", "Ge", "Ge", "Ge"], "cartesian_positions_angstrom": [[-2.745, 1.73, -19.348], [-10.86, 4.629, -19.357], [-8.086, 1.758, -19.372], [-13.448, 1.766, -19.268], [-0.152, 4.635, -19.282], [-5.499, 4.688, -19.374], [-13.522, 4.547, -18.638], [-16.103, 1.825, -18.617], [-8.262, 4.477, -18.496], [-5.351, 1.925, -18.574], [-10.666, 1.967, -18.44], [-2.948, 4.537, -18.423], [-12.05, 5.955, -17.038], [-6.75, 0.377, -17.101], [-1.362, 0.392, -16.98], [-14.751, 3.323, -16.467], [-9.319, 3.29, -16.089], [-6.652, 3.178, -16.494], [-1.406, 3.138, -16.474], [-14.717, 0.468, -16.443], [-9.417, 0.409, -16.44], [-4.019, 0.94, -16.337], [-4.008, 3.818, -15.994], [-12.056, 3.045, -16.148], [-12.132, 5.122, -14.18], [-10.425, 1.444, -14.148], [-13.643, 1.532, -14.178], [-6.049, 1.605, -14.194], [-1.967, 1.628, -14.141], [-0.072, 5.644, -14.153], [-7.935, 5.58, -14.162], [-3.98, 5.671, -13.859], [-14.013, 2.773, -12.068], [-10.072, 2.772, -12.076], [-8.06, 4.229, -12.092], [-16.01, 4.251, -12.099], [-6.018, 2.856, -12.08], [-1.999, 2.887, -12.047], [-12.044, 4.183, -11.912], [-4.018, 4.283, -11.926], [-10.022, 1.396, -10.045], [-14.063, 1.396, -10.041], [-6.046, 1.436, -10.061], [-1.982, 1.438, -10.052], [-16.049, 5.638, -10.053], [-8.035, 5.632, -10.054], [-12.043, 5.664, -9.993], [-4.016, 5.742, -9.962], [-14.054, 2.827, -8.039], [-10.031, 2.825, -8.04], [-6.032, 2.835, -8.034], [-1.996, 2.836, -8.03], [-16.057, 4.246, -8.03], [-8.029, 4.246, -8.028], [-12.042, 4.234, -8.006], [-4.014, 4.244, -8.021], [-12.044, 0.0, -6.022], [-14.051, 1.422, -6.022], [-8.029, 0.0, -6.022], [-10.037, 1.422, -6.022], [-4.015, 0.0, -6.022], [-6.022, 1.422, -6.022], [0.0, 0.0, -6.022], [-2.007, 1.422, -6.022], [-14.051, 2.833, -4.015], [-10.037, 2.833, -4.015], [-6.022, 2.833, -4.015], [-2.007, 2.833, -4.015], [-12.044, 4.245, -4.015], [-8.029, 4.245, -4.015], [-4.015, 4.245, -4.015], [0.0, 4.245, -4.015], [-12.044, 0.0, -2.007], [-14.051, 1.422, -2.007], [-8.029, 0.0, -2.007], [-10.037, 1.422, -2.007], [-4.015, 0.0, -2.007], [-6.022, 1.422, -2.007], [0.0, 0.0, -2.007], [-2.007, 1.422, -2.007], [-14.051, 2.833, 0.0], [-10.037, 2.833, 0.0], [-6.022, 2.833, 0.0], [-2.007, 2.833, 0.0], [-12.044, 4.245, 0.0], [-8.029, 4.245, 0.0], [-4.015, 4.245, 0.0], [0.0, 4.245, 0.0], [-12.044, 0.0, 2.007], [-14.051, 1.422, 2.007], [-8.029, 0.0, 2.007], [-10.037, 1.422, 2.007], [-4.015, 0.0, 2.007], [-6.022, 1.422, 2.007], [0.0, 0.0, 2.007], [-2.007, 1.422, 2.007], [-14.051, 2.833, 4.015], [-10.037, 2.833, 4.015], [-6.022, 2.833, 4.015], [-2.007, 2.833, 4.015], [-12.044, 4.245, 4.015], [-8.029, 4.245, 4.015], [-4.015, 4.245, 4.015], [0.0, 4.245, 4.015], [-12.044, 0.0, 6.022], [-14.051, 1.422, 6.022], [-8.029, 0.0, 6.022], [-10.037, 1.422, 6.022], [-4.015, 0.0, 6.022], [-6.022, 1.422, 6.022], [0.0, 0.0, 6.022], [-2.007, 1.422, 6.022], [-12.044, 4.244, 8.021], [-4.013, 4.234, 8.007], [-8.028, 4.246, 8.029], [-0.001, 4.246, 8.028], [-10.026, 2.836, 8.028], [-14.063, 2.835, 8.034], [-6.025, 2.826, 8.039], [-2.003, 2.825, 8.04], [-12.046, 5.741, 9.961], [-4.015, 5.664, 9.995], [-8.02, 5.638, 10.052], [-0.008, 5.632, 10.053], [-10.012, 1.437, 10.047], [-14.076, 1.435, 10.059], [-6.035, 1.396, 10.04], [-1.994, 1.396, 10.045], [-12.047, 4.28, 11.924], [-4.018, 4.182, 11.914], [-10.027, 2.885, 12.041], [-14.047, 2.854, 12.078], [-7.982, 4.251, 12.097], [-0.032, 4.226, 12.088], [-2.046, 2.77, 12.078], [-5.986, 2.77, 12.07], [-12.006, 5.666, 13.857], [-15.966, 5.577, 14.154], [-8.119, 5.622, 14.166], [-9.996, 1.625, 14.134], [-14.075, 1.601, 14.191], [-5.626, 1.533, 14.184], [-2.393, 1.434, 14.145], [-4.11, 5.122, 14.182], [-4.013, 3.043, 16.147], [-12.024, 3.82, 15.994], [-12.04, 0.942, 16.333], [-1.373, 0.41, 16.44], [-6.67, 0.459, 16.438], [-9.416, 3.146, 16.452], [-14.671, 3.18, 16.489], [-1.278, 3.293, 16.084], [-6.701, 3.313, 16.565], [-9.38, 0.402, 16.968], [-14.766, 0.378, 17.099], [-4.006, 5.952, 17.033], [-10.96, 4.538, 18.416], [-2.626, 1.97, 18.433], [-13.366, 1.924, 18.57], [-0.221, 4.474, 18.492], [-8.068, 1.821, 18.631], [-5.475, 4.556, 18.66], [-13.514, 4.682, 19.368], [-8.168, 4.633, 19.271], [-5.414, 1.77, 19.259], [-0.044, 1.758, 19.367], [-2.815, 4.63, 19.352], [-10.762, 1.73, 19.338], [-12.136, 0.358, 21.447], [-9.465, 3.215, 21.413], [-1.43, 0.378, 21.439], [-14.817, 3.208, 21.457], [-6.786, 0.352, 21.395], [-4.098, 3.194, 21.416], [-14.814, 0.376, 21.46], [-12.132, 3.197, 21.449], [-4.108, 0.385, 21.415], [-1.419, 3.206, 21.46], [-9.461, 0.346, 21.421], [-6.773, 3.193, 21.406], [-13.464, 1.779, 23.586], [-10.785, 4.613, 23.58], [-2.774, 1.785, 23.568], [-0.079, 4.619, 23.589], [-8.124, 1.785, 23.535], [-5.445, 4.63, 23.54], [-13.458, 4.607, 24.193], [-10.79, 1.782, 24.184], [-2.771, 4.62, 24.167], [-0.088, 1.786, 24.178], [-8.114, 4.618, 24.181], [-5.454, 1.79, 24.182], [-12.122, 0.36, 26.004], [-9.461, 3.202, 25.991], [-1.421, 0.362, 25.987], [-14.804, 3.195, 26.0], [-6.786, 0.374, 26.0], [-4.11, 3.206, 25.988], [-12.128, 3.195, 26.646], [-9.451, 0.38, 26.632], [-1.429, 3.199, 26.591], [-14.8, 0.36, 26.597], [-6.786, 3.206, 26.603], [-4.102, 0.373, 26.58], [-10.787, 4.6, 28.768], [-8.123, 1.802, 28.762], [-0.089, 4.613, 28.725], [-13.475, 1.758, 28.752], [-5.435, 4.623, 28.716], [-2.773, 1.796, 28.712], [-13.479, 4.627, 28.763], [-10.798, 1.761, 28.784], [-2.777, 4.63, 28.716], [-0.092, 1.774, 28.73], [-8.113, 4.61, 28.758], [-5.447, 1.795, 28.735]]}}, {"contact_face": "(110)", "contact_strains_percent": [3.5, 0.8], "area_angstrom2": 91.0, "formula": "Al28As60Ga30Ge36Hf24", "electron_barrier_eV": 0.93, "hole_barrier_eV": 0.81, "interface_energy_J_per_m2": 0.84, "rough_electron_barriers_at_the_semiconductors_upper_and_lower_faces_from_the_field_in_its_middle_eV": [0.99, 0.87], "k_mesh": [4, 2, 1], "largest_force_eV_per_angstrom": 0.042, "relaxation_settled": true, "thickest_mixed_layer_angstrom": 0.0, "contact_atoms": 60, "contact_atoms_over_3.6_angstrom_from_the_semiconductors": 37, "structure_from_the_learned_potential": {"lattice_angstrom": [[8.029, 0.0, 0.0], [0.0, 11.333, 0.0], [3.635, 0.382, 42.025]], "species": ["Ge", "Ge", "Ge", "Ge", "Ge", "Ge", "Ge", "Ge", "Ge", "Ge", "Ge", "Ge", "Hf", "Hf", "Hf", "Hf", "Hf", "Hf", "As", "Ga", "As", "As", "Ga", "As", "Ga", "As", "As", "Al", "Al", "Al", "Al", "As", "As", "As", "As", "Ga", "Ga", "As", "As", "Ga", "Ga", "Al", "Al", "Al", "Al", "As", "As", "As", "As", "Ga", "As", "Ga", "As", "Ga", "As", "Ga", "As", "Al", "Al", "Al", "Al", "As", "As", "As", "As", "Ga", "As", "Ga", "As", "Ga", "As", "Ga", "As", "Al", "Al", "Al", "Al", "As", "As", "As", "As", "Ga", "As", "Ga", "As", "Ga", "As", "Ga", "As", "Al", "Al", "Al", "Al", "As", "As", "As", "As", "Ga", "As", "Ga", "As", "Ga", "As", "Ga", "As", "As", "As", "As", "As", "Al", "Al", "Al", "Al", "Ga", "Ga", "As", "Ga", "As", "As", "Ga", "As", "As", "Al", "As", "Al", "Al", "Al", "As", "As", "Ga", "As", "Ga", "As", "As", "Ga", "As", "Hf", "Hf", "Hf", "Hf", "Hf", "Hf", "Ge", "Ge", "Ge", "Ge", "Ge", "Ge", "Ge", "Ge", "Ge", "Ge", "Ge", "Ge", "Hf", "Hf", "Hf", "Hf", "Hf", "Hf", "Ge", "Ge", "Ge", "Ge", "Ge", "Ge", "Ge", "Ge", "Ge", "Ge", "Ge", "Ge", "Hf", "Hf", "Hf", "Hf", "Hf", "Hf"], "cartesian_positions_angstrom": [[4.73, 1.362, -18.254], [4.652, 5.088, -18.224], [4.703, 8.914, -18.223], [1.749, 6.973, -17.63], [1.889, 10.807, -17.617], [1.802, 3.27, -17.531], [0.07, 1.299, -17.236], [7.951, 5.106, -17.215], [0.096, 9.013, -17.199], [5.168, 10.784, -16.384], [5.076, 6.959, -16.329], [5.103, 3.228, -16.181], [3.041, 1.319, -16.067], [2.95, 8.844, -16.051], [2.923, 5.218, -15.896], [7.751, 7.106, -15.461], [7.846, 3.12, -15.315], [7.748, 10.896, -15.064], [5.778, 8.772, -14.596], [5.7, 5.119, -14.521], [5.828, 1.428, -14.31], [2.084, 7.197, -14.02], [2.966, 10.67, -13.979], [1.53, 1.495, -13.891], [0.619, 5.173, -13.764], [4.132, 4.34, -12.325], [8.016, 10.011, -12.287], [5.992, 2.738, -12.134], [5.951, 8.712, -12.1], [2.162, 2.798, -11.933], [1.902, 8.477, -11.914], [3.857, 9.961, -11.833], [0.077, 4.059, -11.726], [5.99, 7.129, -10.166], [6.039, 1.396, -10.073], [0.036, 11.323, -10.158], [4.039, 5.632, -10.164], [1.992, 7.022, -9.987], [2.057, 1.42, -9.947], [7.978, 5.708, -9.931], [4.02, 11.359, -9.88], [6.045, 8.477, -8.064], [6.009, 2.811, -8.048], [2.003, 8.493, -8.02], [2.003, 2.872, -7.996], [0.009, 9.92, -8.094], [4.025, 4.258, -8.085], [7.994, 4.237, -7.987], [4.034, 9.865, -7.972], [8.029, 0.0, -6.022], [6.022, 7.089, -6.022], [8.029, 5.667, -6.022], [6.022, 1.422, -6.022], [4.015, 0.0, -6.022], [2.007, 7.089, -6.022], [4.015, 5.667, -6.022], [2.007, 1.422, -6.022], [6.022, 8.5, -4.015], [6.022, 2.833, -4.015], [2.007, 8.5, -4.015], [2.007, 2.833, -4.015], [8.029, 9.911, -4.015], [8.029, 4.245, -4.015], [4.015, 9.911, -4.015], [4.015, 4.245, -4.015], [8.029, 0.0, -2.007], [6.022, 7.089, -2.007], [8.029, 5.667, -2.007], [6.022, 1.422, -2.007], [4.015, 0.0, -2.007], [2.007, 7.089, -2.007], [4.015, 5.667, -2.007], [2.007, 1.422, -2.007], [6.022, 8.5, 0.0], [6.022, 2.833, 0.0], [2.007, 8.5, 0.0], [2.007, 2.833, 0.0], [8.029, 9.911, 0.0], [8.029, 4.245, 0.0], [4.015, 9.911, 0.0], [4.015, 4.245, 0.0], [8.029, 0.0, 2.007], [6.022, 7.089, 2.007], [8.029, 5.667, 2.007], [6.022, 1.422, 2.007], [4.015, 0.0, 2.007], [2.007, 7.089, 2.007], [4.015, 5.667, 2.007], [2.007, 1.422, 2.007], [6.022, 8.5, 4.015], [6.022, 2.833, 4.015], [2.007, 8.5, 4.015], [2.007, 2.833, 4.015], [8.029, 9.911, 4.015], [8.029, 4.245, 4.015], [4.015, 9.911, 4.015], [4.015, 4.245, 4.015], [8.029, 0.0, 6.022], [6.022, 7.089, 6.022], [8.029, 5.667, 6.022], [6.022, 1.422, 6.022], [4.015, 0.0, 6.022], [2.007, 7.089, 6.022], [4.015, 5.667, 6.022], [2.007, 1.422, 6.022], [8.017, 4.191, 7.984], [8.007, 9.921, 8.006], [4.024, 4.207, 8.044], [4.034, 9.97, 8.099], [2.033, 8.561, 7.974], [2.024, 2.813, 8.035], [5.989, 8.498, 8.042], [6.006, 2.786, 8.076], [8.017, 5.729, 9.872], [8.018, 11.401, 9.967], [2.042, 7.018, 9.841], [3.988, 5.573, 10.088], [5.963, 7.039, 10.032], [2.037, 1.41, 10.067], [4.05, 11.333, 10.206], [6.025, 1.484, 10.219], [0.01, 9.683, 11.691], [2.101, 8.416, 11.772], [0.043, 4.379, 11.855], [1.969, 2.874, 12.019], [5.955, 8.417, 12.059], [5.994, 3.113, 12.156], [3.99, 9.874, 12.241], [3.914, 4.406, 12.302], [0.2, 10.702, 13.77], [2.223, 7.28, 13.908], [0.738, 5.219, 14.014], [1.498, 1.747, 14.171], [6.015, 7.392, 14.373], [5.862, 11.313, 14.617], [5.986, 3.396, 14.672], [4.017, 5.511, 15.079], [3.834, 9.19, 15.126], [3.847, 1.785, 15.411], [0.526, 7.389, 16.032], [0.61, 3.513, 16.143], [0.642, 11.312, 16.218], [6.454, 9.297, 16.27], [6.494, 5.462, 16.472], [6.48, 1.675, 16.534], [3.65, 11.115, 17.143], [3.648, 7.369, 17.16], [3.552, 3.699, 17.2], [1.864, 9.252, 17.55], [1.802, 5.553, 17.584], [1.939, 1.739, 17.753], [6.867, 7.425, 18.266], [6.894, 3.623, 18.328], [6.887, 11.108, 18.358], [4.78, 1.734, 18.865], [4.767, 5.509, 18.862], [4.755, 9.272, 18.867], [1.484, 3.663, 19.633], [1.485, 7.404, 19.602], [1.498, 11.129, 19.633], [7.382, 1.698, 20.129], [7.369, 5.531, 20.108], [7.383, 9.271, 20.132], [4.423, 3.617, 20.854], [4.45, 7.388, 20.85], [4.447, 11.182, 20.86], [2.686, 1.73, 21.227], [2.704, 5.525, 21.243], [2.731, 9.27, 21.229], [7.843, 3.636, 21.953], [7.848, 7.363, 21.974], [7.858, 11.168, 21.972], [5.726, 1.757, 22.45], [5.698, 5.488, 22.431], [5.717, 9.275, 22.44], [2.403, 3.604, 23.222], [2.388, 7.42, 23.237], [2.43, 11.171, 23.201]]}, "structure_relaxed_in_r2scan": {"lattice_angstrom": [[8.029, 0.0, 0.0], [0.0, 11.333, 0.0], [3.623, 0.387, 42.019]], "species": ["Ge", "Ge", "Ge", "Ge", "Ge", "Ge", "Ge", "Ge", "Ge", "Ge", "Ge", "Ge", "Hf", "Hf", "Hf", "Hf", "Hf", "Hf", "As", "Ga", "As", "As", "Ga", "As", "Ga", "As", "As", "Al", "Al", "Al", "Al", "As", "As", "As", "As", "Ga", "Ga", "As", "As", "Ga", "Ga", "Al", "Al", "Al", "Al", "As", "As", "As", "As", "Ga", "As", "Ga", "As", "Ga", "As", "Ga", "As", "Al", "Al", "Al", "Al", "As", "As", "As", "As", "Ga", "As", "Ga", "As", "Ga", "As", "Ga", "As", "Al", "Al", "Al", "Al", "As", "As", "As", "As", "Ga", "As", "Ga", "As", "Ga", "As", "Ga", "As", "Al", "Al", "Al", "Al", "As", "As", "As", "As", "Ga", "As", "Ga", "As", "Ga", "As", "Ga", "As", "As", "As", "As", "As", "Al", "Al", "Al", "Al", "Ga", "Ga", "As", "Ga", "As", "As", "Ga", "As", "As", "Al", "As", "Al", "Al", "Al", "As", "As", "Ga", "As", "Ga", "As", "As", "Ga", "As", "Hf", "Hf", "Hf", "Hf", "Hf", "Hf", "Ge", "Ge", "Ge", "Ge", "Ge", "Ge", "Ge", "Ge", "Ge", "Ge", "Ge", "Ge", "Hf", "Hf", "Hf", "Hf", "Hf", "Hf", "Ge", "Ge", "Ge", "Ge", "Ge", "Ge", "Ge", "Ge", "Ge", "Ge", "Ge", "Ge", "Hf", "Hf", "Hf", "Hf", "Hf", "Hf"], "cartesian_positions_angstrom": [[4.774, 1.382, -18.228], [4.673, 5.104, -18.21], [4.739, 8.943, -18.219], [1.747, 7.026, -17.614], [1.89, 10.817, -17.586], [1.8, 3.263, -17.511], [0.069, 1.311, -17.194], [7.976, 5.125, -17.15], [0.083, 9.018, -17.146], [5.218, 10.826, -16.422], [5.094, 6.962, -16.365], [5.13, 3.254, -16.201], [3.048, 1.335, -16.04], [3.013, 8.884, -16.026], [2.914, 5.239, -15.94], [7.74, 7.132, -15.391], [7.857, 3.134, -15.282], [7.736, 10.89, -15.036], [5.736, 8.809, -14.616], [5.741, 5.17, -14.544], [5.831, 1.402, -14.289], [2.093, 7.227, -14.005], [2.926, 10.714, -13.956], [1.518, 1.489, -13.846], [0.966, 5.081, -13.787], [4.13, 4.325, -12.337], [8.005, 9.998, -12.259], [6.008, 2.753, -12.147], [5.927, 8.721, -12.096], [2.168, 2.802, -11.91], [1.88, 8.479, -11.891], [3.832, 9.965, -11.827], [0.087, 4.086, -11.778], [5.979, 7.135, -10.159], [6.044, 1.404, -10.074], [0.034, 11.325, -10.146], [4.042, 5.617, -10.182], [1.996, 7.012, -9.981], [2.048, 1.42, -9.927], [7.971, 5.71, -9.968], [4.021, 11.374, -9.875], [6.038, 8.482, -8.063], [6.014, 2.819, -8.049], [2.006, 8.493, -8.023], [2.003, 2.884, -7.992], [0.008, 9.922, -8.084], [4.029, 4.268, -8.082], [7.995, 4.258, -7.998], [4.032, 9.874, -7.97], [8.029, 0.0, -6.022], [6.022, 7.089, -6.022], [8.029, 5.667, -6.022], [6.022, 1.422, -6.022], [4.015, 0.0, -6.022], [2.007, 7.089, -6.022], [4.015, 5.667, -6.022], [2.007, 1.422, -6.022], [6.022, 8.5, -4.015], [6.022, 2.833, -4.015], [2.007, 8.5, -4.015], [2.007, 2.833, -4.015], [8.029, 9.911, -4.015], [8.029, 4.245, -4.015], [4.015, 9.911, -4.015], [4.015, 4.245, -4.015], [8.029, 0.0, -2.007], [6.022, 7.089, -2.007], [8.029, 5.667, -2.007], [6.022, 1.422, -2.007], [4.015, 0.0, -2.007], [2.007, 7.089, -2.007], [4.015, 5.667, -2.007], [2.007, 1.422, -2.007], [6.022, 8.5, 0.0], [6.022, 2.833, 0.0], [2.007, 8.5, 0.0], [2.007, 2.833, 0.0], [8.029, 9.911, 0.0], [8.029, 4.245, 0.0], [4.015, 9.911, 0.0], [4.015, 4.245, 0.0], [8.029, 0.0, 2.007], [6.022, 7.089, 2.007], [8.029, 5.667, 2.007], [6.022, 1.422, 2.007], [4.015, 0.0, 2.007], [2.007, 7.089, 2.007], [4.015, 5.667, 2.007], [2.007, 1.422, 2.007], [6.022, 8.5, 4.015], [6.022, 2.833, 4.015], [2.007, 8.5, 4.015], [2.007, 2.833, 4.015], [8.029, 9.911, 4.015], [8.029, 4.245, 4.015], [4.015, 9.911, 4.015], [4.015, 4.245, 4.015], [8.029, 0.0, 6.022], [6.022, 7.089, 6.022], [8.029, 5.667, 6.022], [6.022, 1.422, 6.022], [4.015, 0.0, 6.022], [2.007, 7.089, 6.022], [4.015, 5.667, 6.022], [2.007, 1.422, 6.022], [8.019, 4.207, 7.988], [8.008, 9.928, 8.008], [4.023, 4.208, 8.031], [4.037, 9.981, 8.093], [2.036, 8.567, 7.973], [2.018, 2.813, 8.042], [5.989, 8.501, 8.05], [6.014, 2.795, 8.074], [8.019, 5.737, 9.884], [8.015, 11.399, 9.979], [2.046, 7.022, 9.831], [3.985, 5.571, 10.074], [5.953, 7.039, 10.045], [2.038, 1.407, 10.071], [4.06, 11.341, 10.201], [6.032, 1.5, 10.214], [-0.02, 9.663, 11.686], [2.094, 8.435, 11.756], [0.067, 4.406, 11.883], [1.968, 2.866, 12.032], [5.91, 8.432, 12.08], [6.017, 3.136, 12.141], [3.961, 9.908, 12.239], [3.921, 4.394, 12.271], [0.303, 10.593, 13.796], [2.261, 7.315, 13.886], [0.834, 5.282, 14.035], [1.55, 1.721, 14.171], [6.025, 7.402, 14.436], [5.946, 11.303, 14.691], [5.987, 3.43, 14.687], [4.048, 5.51, 15.048], [3.873, 9.218, 15.147], [3.878, 1.778, 15.431], [0.54, 7.47, 16.016], [0.59, 3.559, 16.113], [0.622, 11.318, 16.208], [6.457, 9.338, 16.372], [6.495, 5.508, 16.503], [6.491, 1.705, 16.533], [3.605, 11.131, 17.17], [3.62, 7.377, 17.158], [3.551, 3.712, 17.196], [1.839, 9.275, 17.59], [1.77, 5.572, 17.584], [1.898, 1.778, 17.756], [6.874, 7.43, 18.278], [6.906, 3.644, 18.327], [6.905, 11.141, 18.382], [4.778, 1.757, 18.845], [4.754, 5.53, 18.856], [4.763, 9.275, 18.842], [1.512, 3.69, 19.635], [1.481, 7.413, 19.607], [1.512, 11.166, 19.648], [7.391, 1.742, 20.133], [7.364, 5.544, 20.131], [7.389, 9.294, 20.142], [4.454, 3.638, 20.85], [4.473, 7.413, 20.843], [4.481, 11.195, 20.85], [2.736, 1.764, 21.247], [2.721, 5.543, 21.259], [2.762, 9.286, 21.242], [7.857, 3.657, 21.964], [7.856, 7.388, 21.986], [7.888, 11.19, 21.974], [5.758, 1.768, 22.491], [5.704, 5.515, 22.468], [5.722, 9.314, 22.476], [2.425, 3.629, 23.258], [2.418, 7.427, 23.27], [2.477, 11.19, 23.216]]}}], "notes_on_the_results": {"notes": ["the search could add or remove atoms at the chemical potentials given, as if from a reservoir, and the interface energy includes what that gained; had the two crystals been their only source, with pure elements left over or the alloy's proportions shifted, the same cells would give 1.19 J/m², or less if those elements reacted in turn"]}, "run_times": ["structure search with the learned potential PET-MAD, 5 runs (176 to 216 atoms): 484 to 810 s each on 16 vCPUs (AMD EPYC, Intel Xeon).", "r²SCAN relaxation in our DFT code, 3 runs (189 to 216 atoms): 274 to 456 s each on 60 vCPUs (AMD EPYC, Intel Xeon).", "r²SCAN single point in our DFT code (216 atoms): 679 s on 60 vCPUs (AMD EPYC).", "r²SCAN single point in our DFT code, 3 runs (178 to 216 atoms): 133 to 320 s each on 60 vCPUs (AMD EPYC, Intel Xeon).", "r²SCAN relaxation in our DFT code (178 atoms): 964 s on 16 vCPUs (AMD EPYC)."]}